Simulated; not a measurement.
{"formula": "Fe2CoGe", "space_group": "F-43m", "property": "surface energy and work function", "of": {"face": "(1 0 0)", "terminations": ["FeCo, with FeGe at 1.42 Å beneath it as cut", "FeGe, with FeCo at 1.42 Å beneath it as cut"]}, "method": {"name": "r²SCAN on a slab", "program": "dft", "known_error": "In our r²SCAN tests on four faces of Fe and Ni, work functions were 0.25 to 1.0 eV too low, and Fe's mean surface energy matched measurement; other magnets' are untested."}, "notes": ["The slab was started in the crystal's magnetic order, and no other was tried at the face.", "The surface stress is rough: in our test on one face of a metal, it went from 0.8 to 1.9 N/m with the mesh and the thickness.", "The moments are sizes, for each element's outermost atoms, however deep those lie. Each is within a sphere whose radius is about 0.4 of its atom's shortest bond, so a change in that bond at the face changes the value by that alone.", "The cut breaks 24.7 Fe–Co (2.46 to 2.85 Å), 24.7 Fe–Ge (2.46 to 2.85 Å), 12.3 Co–Ge (2.46 Å) and 12.3 Fe–Fe (2.46 Å) bonds per nm², for the two new faces together.", "The slab's two sides differ, so its energy and stress are their means, and any pair of numbers is in the order of the terminations.", "The slab is bare and stoichiometric. A learned potential (PET-OMat) chose its cut and starting positions, from which r²SCAN relaxed it, with its middle held. A reconstruction may have been missed, and no other thickness was tried.", "The remaining notes are on the crystal's structure and ground state.", "r²SCAN puts the magnetic metals Cr, Fe and Co too low in energy beside many of their compounds, so one that has been made can seem unstable, most of all where that element is among its competing phases.", "r²SCAN can give a metal moments that are too large, or that the real one lacks, and can choose the wrong order."], "structure": {"cell": {"a": 5.692}, "sites": [["Fe", "4a", 0, 0, 0], ["Fe", "4c", 0.25, 0.25, 0.25], ["Co", "4b", 0.5, 0.5, 0.5], ["Ge", "4d", 0.75, 0.75, 0.75]], "relaxed_in": "r²SCAN", "starting_structure": "a calculated one from the Materials Cloud three-dimensional crystals database, as copied in the data set Massive Atomic Diversity", "slab": {"atoms": 16, "thickness_A": 11.4, "surface_cell": {"a": 4.02, "b": 4.02, "gamma": 90.0}}}, "values": {"mean_surface_energy_J_per_m2": 2.11, "work_function_eV": [3.88, 4.11], "mean_tensile_surface_stress_averaged_over_directions_N_per_m": 2.9, "outer_atoms_move_out_from_slab_middle_A": [{"Fe": 0.19, "Co": -0.09}, {"Fe": -0.05, "Ge": 0.05}], "moment_within_spheres_of_topmost_atoms_μB": [{"Fe": 3.22, "Co": 1.68}, {"Fe": 3.08, "Co": 1.51}], "their_moment_within_spheres_in_the_crystal_μB": [{"Fe": 2.02, "Co": 1.33}, {"Fe": 2.84, "Co": 1.33}]}, "ground_state": {"method": "r²SCAN", "program": "dft", "energy_above_hull_meV_per_atom": 47, "magnetic_order": "ferromagnetic"}, "notes_on_the_results": {"notes": ["Another cut of this face gives 2.14 J/m²."]}, "run_times": {"this_property": ["The learned potential PET-OMat, screening and relaxations of candidate slabs, 3 runs (at most 96 atoms): from 23 s (1 face) to 70 s (7 faces) on 16 vCPUs (AMD EPYC), summing to 1.9 min.", "r²SCAN relaxation in a fixed cell, 5 runs (spin-polarised, cell with vacuum): from 2.0 min (16 atoms, 81 k-points, 5 steps) to 46 min (32 atoms, 54 k-points, 8 steps) on 16 vCPUs (AMD EPYC), summing to 73 min.", "r²SCAN single point, 7 runs (spin-polarised): from 47 s (16 atoms, 196 k-points, cell with vacuum) to 12 min (32 atoms, 100 k-points, cell with vacuum) on 16 vCPUs, summing to 44 min.", "r²SCAN single point, 3 runs (4 atoms, spin-polarised): from 2.2 min (3,920 k-points) to 7.6 min (4,620 k-points) on 4 vCPUs (AMD EPYC), summing to 12 min.", "Together these used 32 vCPU-hours.", "These runs were for 5 cuts of its faces together."]}}